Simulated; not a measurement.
{"formula": "Sr3Al2VO9", "space_group": "P-3m1", "property": "Bader charges", "method": {"name": "r²SCAN, with Bader's analysis of the density", "program": "our DFT code", "known_error": "In our tests on over 100 crystals, our DFT code's and VASP's mean charges of an element differed by 0.01 e in the median, and by about 0.3 e at most, in perchlorates, where our DFT code's match a calculation with all the electrons."}, "notes": ["Sites are numbered by element in the order of the structure's list, and are given only where an element's atoms differ by 0.05 e or more.", "A Bader charge is not an oxidation state: in a salt it's usually smaller, and in an alloy it also counts how the atoms share the space.", "Our own script averages the atoms' charges, and gives any maximum of the density on a bond between two like atoms of a non-metal or metalloid to those atoms.", "Electrons between the atoms, as in an electride, count as an atom's unless the density has a maximum there.", "The remaining notes are on the crystal's structure and ground state.", "r²SCAN can give a metal moments that are too large, or that the real one lacks, and can choose the wrong order."], "caution": "The crystal's structure or ground state is in some doubt; see the notes after the results.", "structure": {"cell": {"a": 5.363, "c": 6.599}, "sites": [["Sr", "1a", 0, 0, 0], ["Sr", "2d", "1/3", "2/3", 0.3318], ["Al", "2d", "1/3", "2/3", 0.8386], ["V", "1b", 0, 0, 0.5], ["O", "3e", 0.5, 0, 0], ["O", "6i", 0.1654, 0.8346, 0.6641]], "relaxed_in": "r²SCAN", "starting_structure": "a calculated one from the Alexandria database"}, "values": {"mean_charges_e": {"Sr": 1.62, "Al": 2.6, "V": 2.37, "O": -1.38}, "charges_of_unlike_sites_e": {"O1": -1.48, "O2": -1.33}, "mean_basin_volumes_Å3": {"Sr": 14.6, "Al": 3.1, "V": 6.1, "O": 12.0}}, "ground_state": {"method": "r²SCAN", "program": "our DFT code", "energy_above_hull_meV_per_atom": 87, "magnetic_order": "antiferromagnetic", "kind_of_order_is_decided_in_this_method": false}, "notes_on_the_results": {"notes": ["The remaining notes are on the crystal's structure and ground state.", "The magnetic order is undecided, since the lowest states are too close to rank with confidence.", "The ground state's Fermi level lies about 0.3 eV below a gap of about 1.6 eV, with 2 holes between them for every 30 atoms. The crystal's carriers and moments are those of holes in its anions' p bands. A functional without exact exchange spreads such holes too far, and so can a hybrid on the same symmetric structure. A real crystal would probably trap them, on single anions or in bonds between two, and not be a magnetic metal."]}, "run_times": {"this_property": ["Our DFT code, r²SCAN single point with Bader charges (30 atoms, 243 k-points, spin-polarised): 28 s on 16 vCPUs (AMD EPYC)."]}}